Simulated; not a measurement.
{"formula": "AgTaCl6", "space_group": "R-3", "property": "effective masses", "method": {"name": "r²SCAN+rVV10 without spin–orbit coupling or phonons, as the bare bands' conductivity masses, averaged over each edge's carriers at 300 K", "program": "The DFT code and BoltzTraP2 26.3.1", "known_error": "We have no test on bands as narrow as its holes', whose masses depend strongly on the functional, and whose real carriers often hop as small polarons, while in our tests the electrons' masses of 12 semiconductors were 8% off HSE06's."}, "notes": ["A carrier's mass is the harmonic mean over directions.", "The distance to the next band is the least at one k-point, among the states within 0.1 eV of the edge.", "Spin–orbit coupling on its heavy atoms can change the masses markedly.", "Coordinates of k are in the reciprocal axes of the conventional cell.", "The remaining notes are on the crystal's structure and ground state.", "r²SCAN+rVV10 puts Cu's and Ag's filled d levels too high, so such a compound's gap is typically 1 to 2 eV too narrow, and can close."], "structure": {"cell": {"a": 6.216, "c": 17.222}, "sites": [["Ag", "3a", 0, 0, 0], ["Ta", "3b", 0, 0, 0.5], ["Cl", "18f", 0.0199, 0.3202, 0.4214]], "relaxed_in": "r²SCAN+rVV10", "starting_structure": "a calculated one from the Alexandria database"}, "values": {"electron_mass_mₑ": 1.9, "electron_masses_by_direction_mₑ": {"in the ab plane": 1.6, "along c": 3.5}, "electron_density_of_states_mass_mₑ": 4.5, "effective_density_of_conduction_states_at_300_K_per_cm3": 2.4e+20, "conduction_bottom_at": "zone-boundary point k = (0, 0.5, 1)", "distance_to_the_next_conduction_band_eV": 0.19, "hole_mass_mₑ": 3.1, "hole_masses_by_direction_mₑ": {"in the ab plane": 2.5, "along c": 5.1}, "hole_density_of_states_mass_mₑ": 8.9, "effective_density_of_valence_states_at_300_K_per_cm3": 6.6e+20, "valence_top_at": "zone-boundary point k = (0, 0.5, 1)", "distance_to_the_next_valence_band_eV": 0.06}, "ground_state": {"method": "r²SCAN+rVV10", "program": "dft", "energy_above_hull_meV_per_atom": 0, "magnetic_order": "none"}, "run_times": {"this_property": ["r²SCAN+rVV10 single point with band energies (8 atoms, 4×4×4 k-mesh, bands at 56 k-points): 8 s on 4 vCPUs (AMD EPYC).", "r²SCAN+rVV10 single point with band energies, 4 runs (8 atoms, 4×4×4 k-mesh): from 7 s (bands at 286 k-points) to 26 s (bands at 320 k-points) on 16 vCPUs, summing to 54 s.", "BoltzTraP2, band interpolation and Boltzmann transport (8 atoms, 5 bands, 582 irreducible k-points): 10 s on 4 vCPUs (AMD EPYC).", "Together these used 16 vCPU-minutes."]}}